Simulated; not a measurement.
{"formula": "Na4LiVI8", "space_group": "Cmmm", "property": "orbital make-up of the electronic states", "method": {"name": "r²SCAN+U+rVV10 (U = 1 eV on V), with Löwdin's projections of the states", "program": "our DFT code", "known_error": "In our tests on eleven compounds of Cr to Ni, VASP's U, which acts on other orbitals than our DFT code's, gave the d states 1 to 9 points more of the valence edge, in one made the lowest empty state another band's, and moved the d states' centre up by up to 0.4 eV and the anion's p down by up to 0.6 in the five where those were compared, while another choice of orbitals often changes a share by 10 to 60% of itself."}, "notes": ["Our DFT code projects the states on free atoms' orbitals, made orthogonal by Löwdin's method, and our own script averages over energy, so counts and shares are approximate.", "A shell's centre is the mean energy of the middle 80% of its filled states, over all its element's atoms, and its marks are the means around their 10% and 90% points. Its count includes its share of the bonds, so a formally empty shell has one too.", "Energies are from the valence-band top, and states are counted down to −17 eV. A shell may have gaps between its marks, so its centre is a mean and needn't be a level. Weight in a distant band can pull a mark far out, and the centre too.", "The U lowers the filled states of the shell that it acts on and raises the empty ones, so these figures depend on its size.", "The shares of the highest filled and the lowest empty state are means over any states that are degenerate with them. Those within 0.3 eV can differ, since a flatter band nearby can outweigh that state.", "The rest of the states lies in shells that aren't named, such as most elements' outer s, or in no orbital, as between the atoms. Most metals' empty p shells aren't projected on, so their neighbours' counts and shares take in part of that weight.", "These states are calculated without spin–orbit coupling, which would split I 5p.", "The remaining notes are on the crystal's structure and ground state.", "In our tests on five chlorides and bromides, the gap in r²SCAN with a U was up to 1.5 eV too narrow.", "With spin–orbit coupling a gap in r²SCAN+U+rVV10 is usually too narrow, so it needn't be nearer the real one than the gap without.", "r²SCAN+U+rVV10 can choose the wrong magnetic order, or give one to a crystal that really has none."], "caution": "The crystal's structure or ground state is in some doubt; see the notes after the results.", "structure": {"cell": {"a": 8.908, "b": 12.483, "c": 8.754}, "sites": [["Na", "8m", 0.25, 0.25, 0.2443], ["Li", "2a", 0, 0, 0], ["V", "2d", 0, 0, 0.5], ["I", "4i", 0, 0.2394, 0], ["I", "4j", 0, 0.2288, 0.5], ["I", "8o", 0.223, 0, 0.2751]], "relaxed_in": "r²SCAN+U+rVV10 (U = 1 eV on V)", "starting_structure": "a calculated one, made by putting other elements into a structure from the Materials Project or the Crystallography Open Database and relaxing it with the learned potential PET-OMat"}, "values": {"filled_shells": {"V 3d": {"electrons_per_atom": 3.5, "centre_eV": -1.44, "lower_mark_eV": -2.7, "upper_mark_eV": -0.3}, "I 5p": {"electrons_per_atom": 5.6, "centre_eV": -1.24, "lower_mark_eV": -2.5, "upper_mark_eV": -0.2}}, "shares_within_0.3_eV_of_the_valence_band_top_percent": {"I 5p": 94, "V 3d": 5, "the rest": 1}, "shares_within_0.3_eV_of_the_conduction_band_bottom_percent": {"V 3d": 85, "I 5p": 14, "the rest": 1}, "shares_of_the_highest_filled_state_percent": {"I 5p": 99, "the rest": 1}, "shares_of_the_lowest_empty_state_percent": {"V 3d": 86, "I 5p": 12, "the rest": 2}}, "ground_state": {"method": "r²SCAN+U+rVV10", "program": "our DFT code", "energy_above_hull_meV_per_atom": 29, "magnetic_order": "antiferromagnetic"}, "notes_on_the_results": {"notes": ["The remaining notes are on the crystal's structure and ground state.", "The spins lie 7.7 Å or more apart and hardly couple, so they would be paramagnetic at all but the lowest temperatures.", "The electrons with a U may settle in several states, and this is the lowest that a search found in this cell.", "The ground state's band edges weren't searched for again with spin–orbit coupling, so its gap with that may be too wide."]}, "run_times": {"this_property": ["Our DFT code, r²SCAN+U+rVV10 single point with density of states (28 atoms, 4×4×4 k-mesh, 8×8×8 k-mesh for the density of states, spin-polarised): 3.0 min on 16 vCPUs (AMD EPYC)."]}}